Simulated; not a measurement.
{"step": "SiHOC(CH3)(CHC(CH3)(O))* → SiOC(CH3)(CHC(CH3)(O))* + H*", "face": "IrSi(011)", "about": "Part of a network of reactions for the thermal atomic layer deposition of IrSi on itself. The slab was cut from the crystal at rev-vdW-DF2's lattice (a = 5.556, b = 3.295, c = 6.265 Å), and is 7.4 Å thick, with its lowest 50% of atoms held and Si outermost. In rev-vdW-DF2 it had the lowest surface energy, by only 1 to 3%, of 38 endings of 9 low-index faces that aren't polar, each in its smallest cell, at chemical potentials midway between those of the film's equilibria with its two neighbouring solids. In rev-vdW-DF2's tests of this slab with Cl, CO and an adatom, a finer k-mesh than the energies' moved an energy of adsorption by up to 0.03 eV (1.6%), and more held layers by 0.07 eV (4.1%), where the percentages are of those energies' mean size.", "method": "Plane-wave PAW DFT in our DFT code. rev-vdW-DF2 made the structures and vibrations, from starts that learned potentials proposed, and r²SCAN+rVV10, optB88-vdW and RPBE are single points on those structures. optB88-vdW is close kin to rev-vdW-DF2, so their agreement shows little, and RPBE has no dispersion, so it binds large fragments too weakly. A star marks what is adsorbed. Each fragment is alone in its cell on a clean face, where a film that grows is crowded and rough. Energies are electronic, with no zero-point energy unless they say so. The slab is Ir48Si48, with its lowest 48 atoms held, in a cell of 1.57 nm² by 25 Å, with a dipole correction. Its k-mesh is 2×2 shifted for structures and 2×2 shifted for energies, which are extrapolated from a Gaussian smearing of 0.2 eV. Each energy had a search for lower electronic states. rev-vdW-DF2's also tested for a magnet, and the other methods have spin only where it found one. Wavenumbers are with the slab held still, so by the reduced mass the stretch of a bond to one of its atoms is too low, by up to about half where that atom is much the lighter. Reactants and products are each at their lowest found, and apart, from runs that aren't among those timed here. Atoms count as bonded within 1.22 times the sum of their covalent radii plus 0.1 Å, and hollows of different stacking aren't told apart.", "search": "The learned potential PET-MAD began 18 scans and 40 guesses with the bonds half made, and refined the lowest, which it also tried at 24 other places. Another learned potential climbed from 32 copies of the lowest tops. DFT tried 3 of the lowest paths, and a lower one may exist. Moves between sites and conformers are taken to be faster than the step. One calculator jumped between all these structures, which is the likely cause of any warning on its trajectory's energy.", "known_errors": ["Against 15 barriers of small molecules on Ru, Rh, Ir and NiAl, derived from measurements (three are those of functionals that match molecular beams, one of them RPBE), the mean absolute error was 0.41 eV (46% of the mean size) in rev-vdW-DF2, 0.50 (55%) in r²SCAN+rVV10, 0.35 (39%) in optB88-vdW and 0.16 (18%) in RPBE. On average rev-vdW-DF2 put the 7 from the gas 0.56 eV (77%) too low, the 5 splittings on the surface 0.29 eV (31%) too low and the 3 recombinations 0.28 eV (22%) too high. In rev-vdW-DF2, 29 differences between them of over 0.2 eV (0.87 on average) were 58% off, and 86% had the right sign. So rev-vdW-DF2 missed our pass mark (0.2 eV and 25%, with differences under 50% off and 85% right in sign). RPBE met it. Trends between faces are barely tested. No measured case had a halogen, a precursor or a large ligand, or was on Mo or a silicide.", "A random 162 steps were searched again on PET-MAD alone, about three times as hard and from another seed. In rev-vdW-DF2 its top was over 0.1 eV lower (about 14% of a typical barrier) in 24, and that much higher in 11. Only 10 of the lower ones were converged saddles that lead to the products, and those were at most 0.5 eV lower.", "As a test of the program alone, VASP made r²SCAN+rVV10 single points on the same structures for 1099 steps of smaller fragments without spin. Its barriers differed from our DFT code's by a mean 0.004 eV (0.6% of their mean size), and by at most 0.03."], "outcome": "The top is a saddle that was converged on DFT's forces, with a negative curvature along its mode. DFT relaxations from its two sides gave the structures before and after it. Those could stop at 0.05 eV/Å, so either may be a shelf and no true minimum.", "top_above_the_reactants_eV": {"rev-vdW-DF2": 0.8, "r²SCAN+rVV10": 0.94, "optB88-vdW": 0.83, "RPBE": 0.68, "range": "0.26 eV, 32% of their mean size (0.14 eV without RPBE)"}, "reaction_energy_eV": {"rev-vdW-DF2": 0.48, "r²SCAN+rVV10": 0.48, "optB88-vdW": 0.51, "RPBE": 0.45, "range": "0.06 eV, 12% of their mean size (0.03 eV without RPBE)", "signs": "agree"}, "rates": {"about": "By transition-state theory, at kT/h over the highest in free energy of the top and the two sides, with no tunnelling, diffusion or count of equivalent paths. Where two fragments meet, a constant is per site, and is to be multiplied by both coverages. The adsorbate's atoms vibrate harmonically on a rigid slab, with imaginary modes and those under 50 cm⁻¹ raised to that, which understates the entropy of what is loosely bound.", "°C": [200, 300, 400], "forward": {"rev-vdW-DF2_zero_point_change_to_the_top_eV": -0.08, "rev-vdW-DF2_prefactor_over_the_top_at_300_°C_per_s": "1.1e+13", "log10_rate_constant_per_s": {"rev-vdW-DF2": [5.3, 6.7, 7.7], "r²SCAN+rVV10": [3.8, 5.5, 6.7], "optB88-vdW": [5.0, 6.4, 7.5], "RPBE": [6.6, 7.8, 8.6], "range": [2.8, 2.3, 1.9], "range_without_RPBE": [1.5, 1.2, 1.0]}}, "backward": {"rev-vdW-DF2_zero_point_change_to_the_top_eV": -0.04, "rev-vdW-DF2_prefactor_over_the_top_at_300_°C_per_s": "6.0e+12", "log10_rate_constant_per_s": {"rev-vdW-DF2": [9.8, 10.4, 10.8], "r²SCAN+rVV10": [8.3, 9.1, 9.7], "optB88-vdW": [9.8, 10.3, 10.7], "RPBE": [10.8, 11.2, 11.4], "range": [2.5, 2.1, 1.7], "range_without_RPBE": [1.5, 1.3, 1.1]}}}, "in_rev-vdW-DF2": {"apart": {"SiHOC(CH3)(CHC(CH3)(O))*": "O to 1 Si; C to 1 Si; Si to 2 Ir", "SiOC(CH3)(CHC(CH3)(O))*": "O to 1 Si; C to 1 Si; Si to 2 Ir and 1 Si", "H*": "H to 1 Ir"}, "along_the_path": {"before": {"eV_against_the_top_on_the_structures_mesh": -0.05, "parting_Si15–H16_Å": 1.69, "bonded": "O to 1 Si; C to 1 Si; Si to 3 Ir and 2 Si; H to 1 Ir"}, "top": {"eV_against_the_top_on_the_structures_mesh": 0.0, "parting_Si15–H16_Å": 2.05, "bonded": "O to 1 Si; C to 1 Si; Si to 3 Ir and 2 Si; H to 1 Ir"}, "after": {"eV_against_the_top_on_the_structures_mesh": -0.05, "parting_Si15–H16_Å": 2.56, "bonded": "O to 1 Si; C to 1 Si; Si to 3 Ir and 2 Si; H to 1 Ir"}}, "at_the_top": {"bonds_to_the_slab_Å": {"O6–Si(s)": [1.68], "C9–Si(s)": [2.01], "Si15–Ir(s)": [2.31, 2.48, 2.55], "Si15–Si(s)": [2.79, 2.81], "H16–Ir(s)": [1.66]}, "own_bonds_Å": {"C1–C5": 1.49, "C5–O6": 1.38, "C5–C7": 1.35, "C7–C9": 1.5, "C9–C10": 1.52, "C9–O14": 1.48, "O14–Si15": 1.65}, "bader_charge_e": -0.56, "bader_charges_e": {"C1": 0.03, "C5": 0.49, "O6": -1.35, "C7": -0.03, "C9": -0.11, "C10": 0.03, "O14": -1.28, "Si15": 1.71}, "work_function_eV": {"clean": 4.95, "with_it": 4.81}, "d_band_centre_of_the_bonded_atoms_when_clean_eV": -2.12, "largest_move_of_a_slab_atom_Å": 0.34, "wavenumbers_cm-1": "271i 69 103 123 136 194 207 222 233 249 262 300 310 335 355 363 422 500 504 622 647 700 790 850 878 939 1008 1017 1023 1067 1154 1159 1299 1351 1358 1412 1421 1429 1436 1620 1854 2905 2932 2971 3004 3018 3033 3065", "structure_Å": "C1 0.00 0.00 3.05; H2 0.09 -0.89 3.70; H3 -0.45 0.82 3.63; H4 -0.68 -0.28 2.23; C5 1.34 0.37 2.51; O6 1.96 -0.68 1.85; C7 1.90 1.59 2.66; H8 1.28 2.33 3.19; C9 3.23 2.11 2.22; C10 3.69 3.28 3.08; H11 4.66 3.66 2.73; H12 3.79 2.95 4.13; H13 2.96 4.10 3.03; O14 4.25 1.05 2.32; Si15 5.03 0.68 0.91; H16 6.23 2.35 0.98; Si(s) 1.89 -0.74 0.17; Si(s) 3.11 2.64 0.28; Si(s) 6.15 0.77 -1.64; Ir(s) 3.75 0.37 -0.98; Ir(s) 5.91 -1.31 -0.28; Ir(s) 5.49 2.80 -0.43"}}, "run_times": ["a search for a fragment's poses with the learned potential PET-MAD (112 atoms): 1,108 s on 16 vCPUs (Intel Xeon).", "a search for a step's saddles with the learned potential PET-MAD (112 atoms): 1,157 s on 16 vCPUs (Intel Xeon).", "rev-vdW-DF2 search for a saddle and its ends in our DFT code, with the learned potential PET-MAD choosing the steps (112 atoms): 714 s on 16 vCPUs (AMD EPYC).", "rev-vdW-DF2 relaxation of a slab in our DFT code (96 atoms): 55 s on 16 vCPUs (AMD EPYC).", "rev-vdW-DF2 single point on a slab in our DFT code, with a search for lower electronic states, 3 runs (96 to 112 atoms): 29 to 297 s each on 16 vCPUs (AMD EPYC).", "r²SCAN+rVV10 single point on a slab in our DFT code, with a search for lower electronic states, 2 runs (96 to 112 atoms): 116 to 148 s each on 16 vCPUs (AMD EPYC).", "optB88-vdW single point on a slab in our DFT code, with a search for lower electronic states, 2 runs (96 to 112 atoms): 31 to 48 s each on 16 vCPUs (AMD EPYC).", "RPBE single point on a slab in our DFT code, with a search for lower electronic states, 2 runs (96 to 112 atoms): 21 to 32 s each on 16 vCPUs (AMD EPYC).", "searches for saddles and their ends with a learned potential, and not DFT (112 atoms): 29 s on one shared H100.", "rev-vdW-DF2 force constants of an adsorbate by finite differences in our DFT code, 3 runs (112 atoms): 691 to 1,364 s each on 16 vCPUs (AMD EPYC, Intel Xeon)."]}